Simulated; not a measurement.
{"formula": "Hf2V4Ga3N3", "space_group": "C2/c", "property": "Bader charges", "method": {"name": "r²SCAN, with Bader's analysis of the density", "program": "our DFT code", "known_error": "In our tests on over 100 crystals, our DFT code's and VASP's mean charges of an element differed by 0.01 e in the median, and by about 0.3 e at most, in perchlorates, where our DFT code's match a calculation with all the electrons."}, "notes": ["A Bader charge is not an oxidation state: in a salt it's usually smaller, and in an alloy it also counts how the atoms share the space.", "Our own script averages the atoms' charges, and gives any maximum of the density on a bond between two like atoms of a non-metal or metalloid to those atoms.", "Electrons between the atoms, as in an electride, count as an atom's unless the density has a maximum there.", "The values leave out spin–orbit coupling."], "caution": "The crystal's structure or ground state is in some doubt; see the notes after the results.", "values": {"mean_charges_e": {"Hf": 1.73, "V": 1.14, "Ga": -0.85, "N": -1.82}, "mean_basin_volumes_Å3": {"Hf": 13.5, "V": 9.8, "Ga": 18.5, "N": 10.4}}, "structure": {"cell": {"a": 9.081, "b": 5.259, "c": 13.169, "beta": 103.22}, "sites": [["Hf", "8f", 0.0465, 0.0825, 0.8915], ["V", "8f", 0.11, 0.4196, 0.0774], ["V", "8f", 0.2225, 0.4166, 0.4226], ["Ga", "4e", 0, 0.4706, 0.25], ["Ga", "8f", 0.2233, 0.1406, 0.2501], ["N", "4c", 0.25, 0.25, 0], ["N", "8f", 0.0799, 0.2399, 0.4998]], "relaxed_in": "r²SCAN", "starting_structure": "a calculated one from the Open Quantum Materials Database"}, "ground_state": {"method": "r²SCAN", "program": "our DFT code", "energy_above_hull_meV_per_atom": 0, "magnetic_order": "antiferromagnetic"}, "notes_on_the_results": {"notes": ["The remaining notes are on the crystal's structure and ground state.", "Only some starts reach its moments, and DFT often gives such a metal moments that the real one lacks, so this one's may not be real."]}, "run_times": {"this_property": ["Our DFT code, r²SCAN single point with Bader charges (24 atoms, 288 k-points, spin-polarised): 6.2 min on 16 vCPUs (Intel Xeon)."]}}